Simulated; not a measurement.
{"material": "amorphous SiO₂/largely crystalline HfO₂ with an oxide layer of 75% Sr and 25% Ca", "family": "dipole layers between amorphous silica and largely crystalline hafnia", "design": {"dopant": "Sr", "codopant": "Ca", "share": 25}, "added_cations_1e14_per_cm2": {"Ca": 1.81, "Sr": 5.44}, "method": "Learned potentials made this structure. NEP89 quenched the two films, and PET-MAD relaxed them, and then, with every mass set to 25 u, melted the middle of the stack at 5000 K, held it at 3200 K for 4.5 ps, cooled it to 1400 K in 9 ps and then to 100 K, and relaxed it. r²SCAN at 500 eV (PAW, Γ point, dipole correction) then relaxed it for up to 12 steps, towards 0.12 eV/Å. Atoms tagged 0 stayed where the potentials put them, and those tagged 2 moved as one body. The undoped stacks' and crystalline oxides' values were calculated beforehand in the DFT code, with the same PAW files. A threshold shift is the vacuum step of a blank, which is the same stack with a layer of HfO₂, less this stack's.", "check_against_measurements": "This method missed its check: for six elements, differences between mean shifts were 0.32 V off, where 0.25 was allowed and predicting no change gives 0.44. That supports a large change's direction, and not its size. The other quantities are unchecked. No measured shift was compared for Ca. Measured with Sr alone, in other stacks: the most negative of five caps of unknown dose (Kirsch et al., Applied Physics Letters, 2008), whose shifts were 0.25 to 0.6 V in size (Sivasubramani et al., VLSI Symposium 2007).", "limits": "There is no silicon channel, gate metal or fixed charge, and the layer was put at the interface by hand. The potentials have no explicit long-range electrostatics. PET-MAD's energies favour large dipoles more than r²SCAN's do, so it probably exaggerates differences between layers. The slab's free faces can set its gap. The melt's height is fixed by an assumed volume for each oxide, which the added thickness mostly repeats.", "note": "This is one small glass. Its step scatters from glass to glass by 0.6 to 1.2 V, depending on the layer, so only the mean of many is a prediction. A state's shares are as the DFT code divides it among the atoms, and another division would give other shares.", "zero_of_the_shifts": "The blank only adds HfO₂ to HfO₂, which should shift nothing, yet its vacuum step lies 0.26 ± 0.05 V from that of the stack with no layer, for an unknown cause. So the zero of these shifts is unsure by about that much, and those from the blank were mostly more negative than the measured ones.", "threshold_shift_of_all_cells_V": {"mean": -1.085, "standard_error": 0.088, "cells": 127, "mean_from_the_stack_with_no_layer": -0.816}, "r2SCAN": {"vacuum_step_hafnia_less_silica_eV": -0.227, "slab_gap_eV": 4.392, "highest_filled_state_shares": {"Si": 0.0, "O": 0.95, "Hf": 0.05, "Sr": 0.0, "Ca": 0.0}, "lowest_empty_state_shares": {"Si": 0.13, "O": 0.67, "Hf": 0.07, "Sr": 0.08, "Ca": 0.04}, "threshold_shift_V": -1.146, "largest_force_left_eV_per_angstrom": 0.062, "dopants": {"Ca": {"effective_coordination_number": 4.4, "oxygen_bond_angstrom": 2.31, "share_of_its_oxygens_on_Si": 0.7, "share_of_its_oxygens_on_Hf": 0.4}, "Sr": {"effective_coordination_number": 5.85, "oxygen_bond_angstrom": 2.555, "share_of_its_oxygens_on_Si": 0.67, "share_of_its_oxygens_on_Hf": 0.42}}, "Si_O_Si_bridges": 41, "oxygens_on_one_Si": 14, "O_O_bonds": 0}, "structure_from_the_learned_potentials": {"cell_angstrom": [10.5, 10.5, 29.0], "elements": "Si Si Si O Si O Si O O O O Si Si Si Si O O Si O Si Si O O Si O Si O O Si O O Si O Si O Si Si O Si Si Si O O O O O O O O Si O O O O Si O O O O O O O O O O O O O O O O O O Hf Hf O O O O O O O O O Hf O O O O O O O O Hf O O O Hf O Hf O O Hf O Hf Hf Hf O O O Hf O O Hf Hf O O Hf O O Hf Hf O O O Hf Hf O O Hf Hf O Hf O O O O Hf Hf O O Hf O O O Sr O Sr O O Sr O Sr Sr O Ca O O Sr Ca", "tags": "1011110001110111010111011010011010000100011100000101010010010000010101112111121121112221222121112212112211222222221122221121211112112121121212211111111111111111", "positions_angstrom": [[3.729, 5.581, 11.09], [4.583, 10.281, 6.2], [5.236, 8.004, 10.861], [9.995, 8.835, 10.292], [5.892, 4.326, 14.745], [8.352, 3.733, 10.195], [7.96, 3.932, 8.586], [3.571, 0.845, 5.442], [2.392, 4.998, 7.704], [3.632, 0.112, 12.466], [5.955, 7.082, 9.72], [6.436, 8.697, 13.629], [2.43, 1.911, 5.959], [3.14, 10.078, 11.074], [4.95, 2.948, 10.56], [2.916, 0.714, 9.899], [4.439, 0.126, 7.803], [9.957, 1.574, 13.099], [9.932, 1.533, 7.458], [8.034, 2.226, 10.821], [0.21, 9.215, 11.702], [2.616, 5.204, 12.155], [4.771, 2.489, 8.981], [9.299, 7.418, 13.901], [5.008, 4.601, 10.65], [3.667, 1.329, 8.604], [3.196, 6.227, 9.721], [2.744, 3.464, 5.531], [8.448, 7.494, 6.757], [10.015, 10.249, 17.402], [4.2, 9.064, 10.302], [3.612, 7.319, 6.487], [9.595, 1.55, 14.662], [7.721, 10.218, 6.018], [0.664, 5.128, 5.838], [2.115, 6.365, 8.536], [6.062, 6.389, 8.226], [10.343, 0.115, 12.429], [2.249, 4.91, 6.079], [8.604, 1.15, 8.312], [9.87, 1.815, 5.854], [0.578, 2.689, 12.773], [7.074, 10.1, 13.981], [8.92, 6.404, 10.488], [9.361, 3.34, 5.517], [0.924, 1.578, 5.39], [7.606, 2.42, 8.127], [9.434, 7.773, 8.035], [8.337, 8.736, 5.716], [9.793, 7.371, 9.571], [4.711, 6.505, 7.365], [4.006, 2.575, 11.747], [7.852, 10.403, 7.631], [10.292, 7.993, 12.71], [9.651, 4.77, 6.261], [9.295, 4.494, 7.833], [0.728, 6.519, 9.37], [6.132, 10.405, 5.673], [3.072, 6.178, 5.431], [6.419, 2.243, 10.926], [4.128, 8.732, 5.901], [7.008, 7.414, 7.451], [8.808, 6.131, 5.926], [6.715, 4.896, 8.215], [2.352, 7.602, 7.497], [1.786, 9.183, 11.339], [8.712, 0.802, 5.275], [9.626, 8.343, 15.197], [2.51, 1.845, 7.586], [8.742, 1.068, 9.918], [6.227, 8.641, 11.962], [8.581, 2.054, 12.296], [8.704, 1.638, 23.652], [0.796, 6.818, 19.537], [6.121, 1.206, 18.718], [0.389, 7.24, 17.687], [7.659, 7.554, 13.696], [8.674, 3.388, 21.697], [8.006, 5.255, 18.75], [6.557, 4.534, 16.24], [1.02, 8.624, 23.725], [4.869, 8.692, 20.102], [4.857, 5.096, 20.038], [4.516, 3.417, 17.982], [4.829, 5.126, 22.181], [8.708, 8.63, 23.661], [8.672, 10.377, 21.705], [5.094, 8.426, 14.542], [5.949, 3.379, 21.885], [3.459, 1.63, 23.664], [8.677, 6.888, 21.696], [2.433, 5.558, 19.242], [0.704, 6.882, 21.896], [9.056, 3.556, 19.359], [7.096, 2.898, 19.123], [2.297, 8.04, 15.302], [3.46, 8.621, 23.652], [7.418, 6.879, 23.278], [4.526, 1.581, 20.052], [10.084, 5.134, 22.183], [10.247, 5.114, 20.076], [7.612, 10.318, 18.851], [7.413, 3.384, 23.278], [3.425, 6.86, 21.704], [3.957, 7.019, 19.326], [3.184, 10.019, 19.444], [10.084, 8.629, 22.194], [3.419, 10.383, 21.707], [3.42, 3.37, 21.698], [3.458, 5.117, 23.658], [10.085, 1.632, 22.19], [1.018, 1.632, 23.72], [1.015, 5.132, 23.716], [7.416, 10.381, 23.286], [3.686, 9.375, 16.008], [4.649, 3.241, 14.813], [0.697, 3.382, 21.899], [2.169, 10.377, 23.295], [6.269, 8.627, 23.709], [0.698, 10.379, 21.912], [4.179, 2.066, 16.391], [3.306, 3.619, 19.594], [6.263, 5.13, 23.707], [4.163, 0.589, 15.06], [8.705, 5.138, 23.648], [6.176, 4.748, 18.211], [0.988, 1.554, 17.44], [7.068, 3.683, 13.829], [4.183, 0.405, 17.815], [2.168, 6.873, 23.288], [0.68, 8.667, 16.397], [1.833, 2.702, 18.816], [4.828, 1.631, 22.187], [9.901, 8.469, 20.04], [6.266, 1.636, 23.71], [1.871, 10.308, 16.398], [1.344, 0.186, 19.081], [4.836, 8.625, 22.185], [9.625, 10.351, 19.388], [5.944, 10.38, 21.901], [5.599, 6.649, 18.178], [2.168, 3.378, 23.286], [5.95, 6.876, 21.887], [2.216, 8.216, 19.872], [6.255, 1.552, 16.792], [7.085, 5.613, 12.128], [2.204, 2.4, 16.103], [0.237, 5.019, 11.766], [3.565, 8.45, 17.818], [9.776, 1.706, 20.078], [7.406, 7.602, 19.643], [5.38, 5.648, 14.037], [8.122, 0.149, 15.999], [5.765, 1.424, 13.268], [4.512, 6.857, 11.786], [3.538, 6.753, 13.892], [9.79, 2.812, 17.594], [9.551, 5.822, 13.878], [8.975, 3.895, 15.427], [2.666, 2.03, 13.442]]}, "structure_after_r2SCAN": {"cell_angstrom": [10.5, 10.5, 29.0], "elements": "Si Si Si O Si O Si O O O O Si Si Si Si O O Si O Si Si O O Si O Si O O Si O O Si O Si O Si Si O Si Si Si O O O O O O O O Si O O O O Si O O O O O O O O O O O O O O O O O O Hf Hf O O O O O O O O O Hf O O O O O O O O Hf O O O Hf O Hf O O Hf O Hf Hf Hf O O O Hf O O Hf Hf O O Hf O O Hf Hf O O O Hf Hf O O Hf Hf O Hf O O O O Hf Hf O O Hf O O O Sr O Sr O O Sr O Sr Sr O Ca O O Sr Ca", "tags": "1011110001110111010111011010011010000100011100000101010010010000010101112111121121112221222121112212112211222222221122221121211112112121121212211111111111111111", "positions_angstrom": [[3.803, 5.574, 11.064], [4.583, 10.281, 6.2], [5.371, 7.973, 10.884], [10.063, 8.81, 10.258], [6.368, 4.236, 14.642], [8.43, 3.715, 10.177], [7.96, 3.932, 8.586], [3.571, 0.845, 5.442], [2.392, 4.998, 7.704], [3.675, 0.01, 12.482], [6.003, 7.024, 9.722], [6.799, 8.556, 13.578], [2.43, 1.911, 5.959], [3.256, 10.031, 11.046], [5.028, 2.913, 10.567], [2.973, 0.695, 9.912], [4.439, 0.126, 7.803], [10.175, 1.491, 12.978], [9.932, 1.533, 7.458], [8.141, 2.206, 10.808], [0.399, 9.133, 11.608], [2.749, 5.142, 12.159], [4.771, 2.489, 8.981], [9.654, 7.304, 13.857], [5.056, 4.57, 10.622], [3.667, 1.329, 8.604], [3.205, 6.222, 9.72], [2.744, 3.464, 5.531], [8.448, 7.494, 6.757], [10.531, 10.139, 17.282], [4.439, 9.124, 10.319], [3.612, 7.319, 6.487], [9.908, 1.44, 14.554], [7.721, 10.218, 6.018], [0.664, 5.128, 5.838], [2.115, 6.365, 8.536], [6.062, 6.389, 8.226], [10.59, 0.042, 12.324], [2.249, 4.91, 6.079], [8.604, 1.15, 8.312], [9.87, 1.815, 5.854], [0.767, 2.628, 12.646], [7.434, 9.973, 13.865], [8.947, 6.382, 10.452], [9.361, 3.34, 5.517], [0.924, 1.578, 5.39], [7.606, 2.42, 8.127], [9.434, 7.773, 8.035], [8.337, 8.736, 5.716], [9.816, 7.355, 9.555], [4.711, 6.505, 7.365], [4.173, 2.488, 11.797], [7.852, 10.403, 7.631], [10.56, 7.898, 12.616], [9.651, 4.77, 6.261], [9.295, 4.494, 7.833], [0.73, 6.486, 9.344], [6.132, 10.405, 5.673], [3.072, 6.178, 5.431], [6.525, 2.227, 10.87], [4.128, 8.732, 5.901], [7.008, 7.414, 7.451], [8.808, 6.131, 5.926], [6.715, 4.896, 8.215], [2.352, 7.602, 7.497], [1.947, 9.058, 11.147], [8.712, 0.802, 5.275], [10.016, 8.24, 15.137], [2.51, 1.845, 7.586], [8.8, 1.037, 9.891], [6.487, 8.453, 11.935], [8.748, 1.915, 12.235], [9.404, 1.468, 23.496], [1.443, 6.649, 19.386], [6.731, 1.038, 18.577], [0.974, 7.091, 17.554], [8.015, 7.415, 13.657], [9.374, 3.218, 21.541], [8.646, 5.091, 18.586], [7.108, 4.445, 16.096], [1.719, 8.454, 23.569], [5.523, 8.533, 19.948], [5.531, 4.925, 19.887], [5.137, 3.288, 17.839], [5.528, 4.956, 22.025], [9.407, 8.46, 23.505], [9.371, 10.207, 21.549], [5.479, 8.267, 14.492], [6.648, 3.209, 21.729], [4.158, 1.46, 23.507], [9.376, 6.718, 21.54], [3.086, 5.396, 19.092], [1.404, 6.712, 21.74], [9.676, 3.403, 19.231], [7.734, 2.721, 18.963], [2.71, 7.924, 15.219], [4.159, 8.451, 23.496], [8.118, 6.709, 23.122], [5.19, 1.431, 19.911], [10.784, 4.964, 22.027], [10.906, 4.943, 19.919], [8.205, 10.152, 18.738], [8.112, 3.214, 23.122], [4.124, 6.69, 21.547], [4.61, 6.868, 19.179], [3.78, 9.848, 19.331], [10.784, 8.459, 22.038], [4.118, 10.213, 21.551], [4.119, 3.2, 21.542], [4.157, 4.947, 23.502], [10.784, 1.462, 22.034], [1.717, 1.462, 23.564], [1.714, 4.962, 23.559], [8.115, 10.211, 23.13], [4.15, 9.241, 15.9], [5.2, 3.09, 14.779], [1.396, 3.212, 21.743], [2.868, 10.207, 23.139], [6.968, 8.457, 23.553], [1.397, 10.209, 21.756], [4.671, 1.914, 16.32], [3.952, 3.479, 19.458], [6.963, 4.96, 23.551], [4.65, 0.459, 14.97], [9.404, 4.968, 23.492], [6.8, 4.588, 18.09], [1.538, 1.409, 17.335], [7.512, 3.698, 13.637], [4.719, 0.243, 17.686], [2.867, 6.703, 23.132], [1.126, 8.561, 16.292], [2.552, 2.474, 18.656], [5.527, 1.461, 22.031], [10.568, 8.305, 19.893], [6.965, 1.466, 23.554], [2.352, 10.19, 16.259], [1.933, -0.033, 18.929], [5.535, 8.455, 22.029], [10.221, 10.188, 19.286], [6.643, 10.21, 21.745], [6.258, 6.5, 18.046], [2.868, 3.208, 23.13], [6.65, 6.706, 21.731], [2.865, 8.039, 19.749], [6.797, 1.386, 16.659], [7.234, 5.588, 12.008], [2.692, 2.269, 15.93], [0.401, 4.922, 11.706], [4.172, 8.271, 17.677], [10.462, 1.552, 19.908], [8.073, 7.423, 19.489], [5.705, 5.522, 13.979], [8.587, -0.055, 15.872], [6.057, 1.297, 13.201], [4.566, 6.858, 11.77], [3.814, 6.518, 13.931], [10.415, 2.721, 17.46], [9.988, 5.734, 13.873], [9.446, 3.783, 15.34], [2.839, 1.881, 13.497]]}, "run_times": ["melt and quench of 2 cells with the learned potential PET-MAD, 64 runs (160 atoms): 2,532 to 5,174 s each on 4 vCPUs (AMD EPYC, Intel Xeon).", "r²SCAN relaxation, 127 runs (160 atoms): 103 to 1,049 s each on 16 vCPUs (AMD EPYC, Intel Xeon).", "HSE06 single point, 4 runs (160 atoms): 415 to 643 s each on 16 vCPUs (AMD EPYC)."]}